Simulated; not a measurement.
{"material": "amorphous Ga₅₉Sn₃₃In₈ oxide", "family": "amorphous oxide semiconductors", "design": {"base": "Ga", "second": "In", "second_percent": 8, "third": "Sn", "third_percent": 33, "fourth": null, "fourth_percent": 0}, "nominal_atomic_percent": {"Ga": 22.14, "In": 3.0, "O": 62.48, "Sn": 12.38}, "method": "One cell of this glass, which learned potentials quenched from the melt and DFT then relaxed. One cell's values scatter about the glass's. Springs kept the hot anions from pairing. So fast a quench leaves more disorder than a real glass has, and the composition may really crystallise or unmix. VASP then calculated the cells in r²SCAN+rVV10 at one k-point, without spin. A cell counts as relaxed if no force is over 0.15 eV/Å. A learned potential proposes how the ions follow a strain or a field, and directions in which it slides are pinned. That can leave one cell's modulus a fifth too high. The moduli are Voigt's averages, an upper bound. Neighbours are counted within 1.32 times the cation's usual distance to its three nearest anions, and their means are over the cations. The mean bond length averages each kind of bond's median. The formation energy is from the elements' crystals and molecules, whose runs had their own cutoff and k-meshes, with no correction. The electrons' responses are plain r²SCAN's. ε∞ is from our DFT code, by perturbation theory on a 3×3×3 mesh, with the cells as VASP had relaxed them. The ions' part of κ is VASP's, with Born charges from a finite field at one k-point. The spectrum is VASP's, of independent electrons on a 3×3×3 mesh, with the empty bands raised by HSE06's shift. Tauc's line is fitted where α is 30,000 to 200,000 per cm, and no gap is given where it ends well below the cells' lowest transitions. The index is at 633 nm, from our DFT code's ε∞, with that spectrum's dispersion.", "check_against_measurements": {"summary": "Against measurements on dense films and bulk glasses of oxides and oxynitrides, this method's mean error, and its root-mean-square error in a change, were: density 1% low and 5% (45 cases); Young's modulus 18% low and 21% (29 cases); index 1% high and 3% (34 cases); dielectric constant κ 3% low and 37% (76 cases); Tauc gap 13% low and 23% (31 cases, and 1 with no value). Over amorphous materials of all sorts, they were 1% high and 2% for 50 bond lengths, and 1% high and 13% for 53 coordination numbers. No formation energy or thermal conductivity was compared. Those cases had ε∞ from VASP's finite field at one k-point, so the index and κ with our DFT code's ε∞ haven't been compared with measurements.", "properties": {"density": {"bar": "met", "least_change_taken_as_resolved": "12%"}, "Young's modulus": {"bar": "missed, with an error in a change of 21% (23% among films), against a bar of 11% and 64% for predicting no change", "least_change_taken_as_resolved": "26%"}, "refractive index": {"bar": "missed, with an error in a change of 4.1% among films, against a bar of 3.5% and 19% for predicting no change", "least_change_taken_as_resolved": "7%"}, "dielectric constant κ": {"bar": "missed, with an error in a change of 37% (45% among films), against a bar of 15% and 90% for predicting no change", "least_change_taken_as_resolved": "57%"}, "mean bond length": {"bar": "missed, with an error in a change of 2.7% among films, against a bar of 2% and 22% for predicting no change", "least_change_taken_as_resolved": "4%"}, "mean coordination number": {"bar": "missed, with an error in a change of 13% (15% among films), against a bar of 10% and 69% for predicting no change", "least_change_taken_as_resolved": "17%"}}}, "atoms_in_the_cell": {"Ga": 21, "In": 3, "O": 60, "Sn": 12}, "density_g_per_cm3": 6.159, "youngs_modulus_gpa": 142.599, "mean_coordination": 5.222, "mean_bond_length_angstrom": 1.993, "formation_energy_ev_per_atom": -1.9, "static_dielectric_constant": 14.9, "refractive_index": 2.065, "bulk_modulus_gpa": 123.581, "shear_modulus_gpa": 54.523, "electronic_dielectric_constant": 4.092, "hse06_gap_between_levels_at_gamma_ev": 2.656, "failures": [], "structure_from_the_learned_potential": {"cubic_cell_side_angstrom": 10.431, "positions_angstrom": {"Ga": [[4.521, 10.219, 3.846], [1.471, 10.424, 3.023], [1.704, 10.403, 6.377], [6.705, 4.818, 5.3], [2.848, 8.339, 8.64], [6.879, 9.282, 1.575], [8.782, 0.342, 3.616], [6.826, 0.615, 5.916], [1.601, 0.446, 10.304], [7.328, 2.954, 8.288], [8.847, 4.353, 3.141], [0.867, 5.347, 4.627], [9.519, 0.247, 8.37], [2.776, 4.439, 9.24], [3.84, 4.533, 5.739], [10.025, 8.139, 9.995], [4.088, 9.564, 0.68], [5.125, 5.984, 2.566], [1.134, 6.259, 7.688], [6.653, 7.808, 4.654], [0.919, 3.42, 1.554]], "In": [[4.072, 1.617, 8.109], [9.508, 8.383, 5.92], [7.885, 2.22, 0.988]], "O": [[8.548, 5.939, 2.176], [0.126, 9.752, 7.043], [5.097, 9.549, 2.232], [1.04, 2.167, 10.343], [3.324, 7.934, 0.13], [9.202, 2.061, 4.097], [3.872, 4.053, 7.492], [4.7, 8.068, 8.123], [9.609, 3.576, 0.784], [0.545, 7.549, 1.237], [2.013, 4.816, 0.716], [8.314, 9.248, 8.325], [4.759, 4.236, 2.115], [5.778, 2.421, 8.949], [7.639, 8.516, 3.268], [1.013, 7.774, 8.848], [2.787, 9.331, 3.98], [5.696, 1.9, 1.301], [7.547, 2.197, 6.576], [8.479, 1.797, 9.39], [0.279, 4.601, 3.031], [4.479, 5.23, 9.865], [5.983, 6.98, 1.314], [7.081, 4.244, 10.318], [6.568, 4.983, 7.181], [1.062, 0.677, 4.794], [8.5, 4.528, 5.041], [1.882, 6.37, 5.778], [3.099, 10.275, 9.263], [9.94, 6.499, 6.867], [6.275, 6.097, 4.028], [1.05, 4.523, 8.534], [10.195, 9.648, 3.014], [9.183, 6.377, 9.576], [3.406, 2.759, 9.832], [5.103, 8.743, 4.942], [2.792, 1.484, 6.504], [5.366, 3.61, 5.004], [2.661, 8.864, 6.738], [8.423, 8.238, 0.779], [10.266, 1.847, 7.578], [2.889, 6.329, 8.327], [2.402, 10.234, 1.394], [5.883, 9.641, 10.346], [2.744, 4.257, 4.332], [6.118, 0.876, 4.244], [3.415, 6.723, 2.99], [6.742, 6.892, 8.94], [8.816, 4.078, 7.929], [10.422, 10.038, 9.903], [3.76, 1.549, 3.698], [4.523, 6.263, 5.966], [7.564, 7.456, 6.233], [0.686, 3.679, 5.615], [5.74, 0.142, 7.316], [7.347, 3.405, 2.698], [10.233, 7.116, 4.3], [7.938, 0.39, 1.958], [8.301, 10.078, 5.316], [1.338, 2.028, 2.681]], "Sn": [[9.372, 2.798, 5.93], [7.567, 6.186, 0.417], [2.055, 2.399, 4.567], [8.238, 6.092, 7.753], [4.918, 6.03, 8.043], [3.296, 7.738, 5.168], [5.143, 3.483, 0.19], [10.155, 3.167, 9.223], [5.495, 2.599, 3.228], [9.442, 7.748, 2.587], [2.327, 6.687, 1.282], [6.365, 9.05, 8.52]]}}, "structure_relaxed_by_dft": {"cubic_cell_side_angstrom": 10.417, "positions_angstrom": {"Ga": [[4.516, 10.201, 3.838], [1.466, 10.408, 3.022], [1.693, 10.394, 6.378], [6.695, 4.807, 5.302], [2.846, 8.33, 8.633], [6.874, 9.261, 1.566], [8.763, 0.349, 3.612], [6.81, 0.624, 5.91], [1.605, 0.461, 10.29], [7.294, 3.0, 8.266], [8.844, 4.319, 3.138], [0.871, 5.349, 4.616], [9.497, 0.259, 8.37], [2.769, 4.427, 9.231], [3.824, 4.526, 5.732], [10.01, 8.137, 9.986], [4.088, 9.565, 0.673], [5.119, 5.975, 2.559], [1.136, 6.252, 7.677], [6.647, 7.798, 4.653], [0.917, 3.419, 1.542]], "In": [[4.067, 1.621, 8.088], [9.504, 8.38, 5.907], [7.866, 2.21, 0.97]], "O": [[8.545, 5.925, 2.18], [0.12, 9.736, 7.051], [5.094, 9.508, 2.234], [1.03, 2.182, 10.326], [3.332, 7.92, 0.131], [9.184, 2.087, 4.079], [3.867, 4.037, 7.489], [4.698, 8.053, 8.09], [9.577, 3.584, 0.782], [0.552, 7.544, 1.243], [2.012, 4.814, 0.707], [8.305, 9.229, 8.324], [4.742, 4.22, 2.11], [5.767, 2.398, 8.945], [7.643, 8.514, 3.274], [1.012, 7.763, 8.844], [2.774, 9.309, 3.976], [5.676, 1.874, 1.3], [7.526, 2.215, 6.559], [8.464, 1.801, 9.358], [0.291, 4.594, 3.013], [4.486, 5.215, 9.866], [5.99, 6.975, 1.307], [7.069, 4.223, 10.278], [6.563, 4.953, 7.195], [1.038, 0.678, 4.795], [8.498, 4.532, 5.039], [1.902, 6.35, 5.783], [3.102, 10.266, 9.248], [9.927, 6.502, 6.849], [6.273, 6.086, 4.02], [1.044, 4.516, 8.514], [10.177, 9.625, 3.022], [9.183, 6.358, 9.565], [3.39, 2.735, 9.826], [5.1, 8.741, 4.953], [2.779, 1.495, 6.495], [5.353, 3.597, 4.998], [2.652, 8.85, 6.731], [8.414, 8.223, 0.777], [10.261, 1.849, 7.558], [2.893, 6.316, 8.33], [2.413, 10.239, 1.396], [5.881, 9.637, 10.321], [2.737, 4.258, 4.307], [6.128, 0.873, 4.218], [3.41, 6.719, 3.001], [6.739, 6.881, 8.939], [8.82, 4.088, 7.898], [10.406, 10.038, 9.905], [3.753, 1.547, 3.709], [4.536, 6.252, 5.967], [7.549, 7.452, 6.243], [0.689, 3.687, 5.607], [5.72, 0.143, 7.305], [7.322, 3.397, 2.683], [10.239, 7.096, 4.296], [7.936, 0.388, 1.941], [8.3, 10.079, 5.326], [1.335, 2.021, 2.674]], "Sn": [[9.36, 2.803, 5.925], [7.57, 6.158, 0.418], [2.045, 2.398, 4.562], [8.234, 6.094, 7.747], [4.913, 6.017, 8.047], [3.305, 7.729, 5.172], [5.123, 3.458, 0.192], [10.131, 3.174, 9.205], [5.484, 2.589, 3.222], [9.435, 7.731, 2.585], [2.33, 6.68, 1.285], [6.356, 9.036, 8.5]]}}, "run_times": ["r²SCAN response to a field in our DFT code, 4 runs (96 to 104 atoms): 27 to 31 s each on one H100."]}